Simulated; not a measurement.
{"formula": "Tl2MnAs2S5", "space_group": "Cmce", "property": "magnetocrystalline anisotropy and orbital moments", "method": {"name": "r²SCAN with spin–orbit coupling, in the projected form, by second variation, without the spins' canting", "program": "dft", "known_error": "On insulators with first-row d³ or high-spin d⁵ ions in our tests, it missed the measured anisotropy by up to 0.35 meV per magnetic atom. On eight of those in the DFT code, second variation missed by up to 0.13 meV, which was half of that crystal's measured value, and gave the wrong sign for one with a tiny anisotropy. r²SCAN has no unique form for spins that can tilt. On 60 random magnets with small cells, in the DFT code but with older PAW data and coarser k-meshes, the spin–orbit part in its multicollinear form, which we trust less, differed from the projected form's by a median of 21%, and had the other sign for 6."}, "notes": ["The anisotropy is for 0 K, and includes the dipolar energy. We haven't tested the orbital moments against measurements.", "The remaining notes are on the crystal's structure and ground state.", "r²SCAN can choose the wrong magnetic order, or give one to a crystal that really has none."], "caution": "Some of these results are doubtful; see the notes after them.", "structure": {"cell": {"a": 15.489, "b": 7.672, "c": 16.892}, "sites": [["Tl", "8d", 0.1474, 0, 0], ["Tl", "8f", 0, 0.0931, 0.1785], ["Mn", "8e", 0.25, 0.1503, 0.25], ["As", "16g", 0.1158, 0.0288, 0.6071], ["S", "8f", 0, 0.1598, 0.3807], ["S", "16g", 0.1354, 0.1039, 0.7355], ["S", "16g", 0.2195, 0.171, 0.3984]], "relaxed_in": "r²SCAN", "starting_structure": "a measured one from the Crystallography Open Database"}, "values": {"anisotropy_constant_MJ_per_m3": 0.046, "anisotropy_energy_meV_per_magnetic_atom": 0.071, "easy_axis": "c", "hard_axis": "a", "direction_is_clear_of_the_known_error": false, "orbital_moments_μB": {"spins along c": {"Mn": 0.005}, "spins along b": {"Mn": 0.005}}}, "ground_state": {"method": "r²SCAN", "program": "dft", "energy_above_hull_meV_per_atom": 6, "magnetic_order": "antiferromagnetic"}, "notes_on_the_results": {"notes": ["In the calculated order, spins are opposed in all of the Mn–Mn pairs at 3.84 Å. The real crystal's pattern can be another.", "Spin–orbit coupling is added to the collinear state by second variation. In r²SCAN the spin moments within atomic spheres are Mn ±4.34 μB. Without spin–orbit coupling, and on a rough k-mesh, the gap is about 1.6 eV.", "The easiest direction comes out as c. Spins along b cost 0.071 meV per magnetic atom more, and along a, the hardest, 0.075. The barrier between the first two is K = 0.046 MJ/m³, to within about 0.001 from the k-points and their smearing. In our tests on insulators semilocal functionals have missed by as much as this K, so which direction is easiest is in some doubt.", "In meV per magnetic atom, the energy along b less that along c is made of +0.015 from spin–orbit coupling in second variation and +0.056 from the dipolar fields between the atoms (without a sample's shape). Half the change in each element's spin–orbit energy is Tl −0.066, Mn +0.031, As +0.028, S +0.016. That splits what two elements cause together equally between them, and would add up to the first part if second order were exact.", "Orbital moments are means over a site's atoms, projected on orthogonalised (Löwdin) atomic orbitals, in second variation, and positive where parallel to the atom's spin.", "The elements' parts nearly cancel, so second variation may be far off a self-consistent result.", "The dipolar part is summed over the spin density of the run without spin–orbit coupling. It leaves out each atom's field on itself, taking an atom to be all the points that lie nearest to it.", "In its projected form, r²SCAN sees the spin density only along the direction that is being tested, so a tilt of the spins away from that direction has no exchange field. Symmetry lets the spins cant when they lie along some of these directions. The projected form leaves out the energy of that canting, which can exceed the whole anisotropy, and reverse its sign. Second variation in the multicollinear form, which includes canting but can also give an ion a false anisotropy, above all one of spin ½, would make the whole energy along b less that along c +0.096 meV per magnetic atom, in place of +0.071.", "The finest k-mesh has 96 points, with a smearing of 0.05 eV. The directions are compared by their free energies at that smearing. The PAW data and the cutoff, of 528 eV, are the defaults of the DFT code.", "The remaining notes are on the crystal's structure and ground state.", "Without a U, the gap in r²SCAN of a compound with moments on an open d shell can be several times too narrow."]}, "run_times": {"this_property": ["r²SCAN single point (40 atoms, 12 k-points, spin-polarised): 30 s on 16 vCPUs (Intel Xeon).", "NumPy and SciPy, dipolar sum over the spin density: 36 s on 16 vCPUs (Intel Xeon).", "r²SCAN single point with force-theorem magnetic anisotropy, continued from the converged state, 3 runs (40 atoms, 12 k-points, spin-polarised): from 79 s to 3.6 min (96-point k-mesh for the non-self-consistent bands) on 16 vCPUs (Intel Xeon), summing to 8.6 min.", "Together these used 2.6 vCPU-hours."]}}